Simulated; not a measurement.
{"formula": "Y4TiCo5", "space_group": "P4/mmm", "property": "electric field gradients and quadrupole couplings", "method": {"name": "r²SCAN", "program": "dft", "known_error": "In our tests on 74 crystals, none a known magnet or with a U, 83 quadrupole couplings lay typically 10% from the measured ones, but small ones can be far off, and in four salts with nearly degenerate d orbitals Fe's Mössbauer splittings were mostly 1.6 to 3 times too large."}, "notes": ["The gradients are for atoms at rest. Vzz is the tensor's principal value of largest size. A coupling is the size of eQVzz/h, for the isotope's tabulated quadrupole moment Q (Stone, IAEA, INDC(NDS)-0833, 2021). A site's number counts its element's sites in the structure's order.", "The gradients are those of the magnetic state, whose order, uneven filling of the orbitals or slight distortion can give a site a gradient or an asymmetry that the structure's symmetry forbids. Where it makes a site's atoms differ, the largest is given. An NQR line leaves out the hyperfine field of that order, which would split it.", "The remaining notes are on the crystal's structure and ground state.", "r²SCAN puts the magnetic metals Cr, Fe and Co too low in energy beside many of their compounds, so one that has been made can seem unstable, most of all where that element is among its competing phases.", "r²SCAN can give a metal moments that are too large, or that the real one lacks, and can choose the wrong order."], "caution": "Some of these results are doubtful; see the notes after them.", "values": {"sites": {"Y1": {"Vzz_1e21_V_per_m2": -3.02, "asymmetry": 0.0}, "Y2": {"Vzz_1e21_V_per_m2": -2.21, "asymmetry": 0.0}, "Ti": {"Vzz_1e21_V_per_m2": 1.95, "asymmetry": 0.0, "isotope": "49Ti", "quadrupole_coupling_size_MHz": 11.6, "highest_NQR_line_MHz": 2.49}, "Co1": {"Vzz_1e21_V_per_m2": 1.46, "asymmetry": 0.0, "Vzz_axis": "along c", "isotope": "59Co", "quadrupole_coupling_size_MHz": 14.8, "highest_NQR_line_MHz": 3.18}, "Co2": {"Vzz_1e21_V_per_m2": -2.61, "asymmetry": 0.0, "Vzz_axis": "along c (towards a neighbouring Co)", "isotope": "59Co", "quadrupole_coupling_size_MHz": 26.5, "highest_NQR_line_MHz": 5.69}, "Co3": {"Vzz_1e21_V_per_m2": 1.67, "asymmetry": 0.0, "Vzz_axis": "along c", "isotope": "59Co", "quadrupole_coupling_size_MHz": 17.0, "highest_NQR_line_MHz": 3.64}}}, "structure": {"cell": {"a": 3.29, "c": 16.686}, "sites": [["Y", "2g", 0, 0, 0.1919], ["Y", "2g", 0, 0, 0.3971], ["Ti", "1a", 0, 0, 0], ["Co", "1d", 0.5, 0.5, 0.5], ["Co", "2h", 0.5, 0.5, 0.0798], ["Co", "2h", 0.5, 0.5, 0.2931]], "relaxed_in": "r²SCAN", "starting_structure": "a guess, made by putting other elements into a known structure and scaling its cell"}, "ground_state": {"method": "r²SCAN", "program": "dft", "energy_above_hull_meV_per_atom": 71, "magnetic_order": "ferrimagnetic"}, "notes_on_the_results": {"notes": ["By Löwdin's projections, Co1's d orbitals hold 7.89 electrons, and dxy + dx²−y² − (dxz + dyz)/2 − dz² is +0.03, with z along the axis of Vzz; Co2's d orbitals hold 7.81 electrons, and dxy + dx²−y² − (dxz + dyz)/2 − dz² is −0.05, with z along the axis of Vzz; Co3's d orbitals hold 7.88 electrons, and dxy + dx²−y² − (dxz + dyz)/2 − dz² is +0.03, with z along the axis of Vzz. These counts move charge from anions to cations, so they compare only between sites with like neighbours, and to about 0.03 electron. A positive imbalance makes Vzz more positive, but uneven p orbitals, which aren't counted, often outweigh it.", "At Y1, Y2 and Ti, a coarser mesh of k-points may change the gradient by up to a quarter, or by 0.04 × 10²¹ V/m² where it is small."]}, "run_times": {"this_property": ["r²SCAN single point with electric field gradients, 2 runs (10 atoms, spin-polarised): 49 s (1,024 k-points) and 92 s (2,166 k-points) on 16 vCPUs (AMD EPYC).", "r²SCAN single point (10 atoms, 484 k-points, spin-polarised): 95 s on 4 vCPUs (AMD EPYC).", "Together these used 44 vCPU-minutes."]}}